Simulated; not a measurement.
{"material": "amorphous SiO₂/largely crystalline HfO₂ with an oxide layer of 50% Gd and 50% Y", "family": "dipole layers between amorphous silica and largely crystalline hafnia", "design": {"dopant": "Y", "codopant": "Gd", "share": 50}, "added_cations_1e14_per_cm2": {"Gd": 3.63, "Y": 3.63}, "method": "Learned potentials made this structure. NEP89 quenched the two films, and PET-MAD relaxed them, and then, with every mass set to 25 u, melted the middle of the stack at 5000 K, held it at 3200 K for 4.5 ps, cooled it to 1400 K in 9 ps and then to 100 K, and relaxed it. r²SCAN in VASP at 420 eV (PAW, Γ point, dipole correction) then relaxed it for up to 12 steps, towards 0.12 eV/Å. Atoms tagged 0 stayed where the potentials put them, and those tagged 2 moved as one body. A threshold shift is the vacuum step of a blank, which is the same stack with a layer of HfO₂, less this stack's. The learned potential is poor for open 4f shells, so it melted Y in place of Gd, and only the DFT relaxation tells the two apart. There Gd is trivalent, with its 4f electrons held in the core, so their levels are left out of the gap. Our DFT code has no PAW file of Eu, Gd or Yb with 4f in the core, so VASP calculated these cells. The undoped ones are our DFT code's.", "check_against_measurements": "This method missed its check: for six elements, differences between mean shifts were 0.32 V off, where 0.25 was allowed and predicting no change gives 0.44. That supports a large change's direction, and not its size. The other quantities are unchecked. Measured with Gd alone, in other stacks: about −0.35 V from a cap of unknown dose, though +0.11 V without the gate's silicon overlayer (Caraveo-Frescas et al., Applied Physics Letters, 2012). Measured with Y alone, in other stacks: −0.14 V for 0.1 nm of its oxide, and −0.22 V for 0.7 nm (Zheng et al., IEEE Transactions on Electron Devices, 2022).", "limits": "There is no silicon channel, gate metal or fixed charge, and the layer was put at the interface by hand. The potentials have no explicit long-range electrostatics. PET-MAD's energies favour large dipoles more than r²SCAN's do, so it probably exaggerates differences between layers. The slab's free faces can set its gap. The melt's height is fixed by an assumed volume for each oxide, which the added thickness mostly repeats.", "note": "This is one small glass. Its step scatters from glass to glass by 0.6 to 1.2 V, depending on the layer, so only the mean of many is a prediction. A state's shares are of its weight inside VASP's PAW spheres, and another division would give other shares.", "zero_of_the_shifts": "The blank only adds HfO₂ to HfO₂, which should shift nothing, yet its vacuum step lies 0.26 ± 0.05 V from that of the stack with no layer, for an unknown cause. So the zero of these shifts is unsure by about that much, and those from the blank were mostly more negative than the measured ones.", "threshold_shift_of_all_cells_V": {"mean": -0.5, "standard_error": 0.072, "cells": 128, "mean_from_the_stack_with_no_layer": -0.236}, "r2SCAN": {"vacuum_step_hafnia_less_silica_eV": -2.002, "slab_gap_eV": 4.15, "highest_filled_state_shares": {"Si": 0.01, "O": 0.96, "Hf": 0.0, "Gd": 0.0, "Y": 0.03}, "lowest_empty_state_shares": {"Si": 0.0, "O": 0.15, "Hf": 0.85, "Gd": 0.0, "Y": 0.0}, "threshold_shift_V": 0.61, "largest_force_left_eV_per_angstrom": 0.256, "dopants": {"Gd": {"effective_coordination_number": 5.67, "oxygen_bond_angstrom": 2.292, "share_of_its_oxygens_on_Si": 0.69, "share_of_its_oxygens_on_Hf": 0.38}, "Y": {"effective_coordination_number": 4.71, "oxygen_bond_angstrom": 2.215, "share_of_its_oxygens_on_Si": 0.42, "share_of_its_oxygens_on_Hf": 0.58}}, "Si_O_Si_bridges": 39, "oxygens_on_one_Si": 18, "O_O_bonds": 0}, "structure_from_the_learned_potentials": {"cell_angstrom": [10.5, 10.5, 29.0], "elements": "Si O O O O O O O O O Si Si O Si O O O O O Si O O Si Si Si O O Si O O O O O Si Si Si Si O O O Si O Si O O Si O Si O O O O O O O Si Si O O Si O Si Si O O Si O O O O O Si Hf Hf O Hf Hf O O O Hf O Hf O O O O O O O O O O O Hf Hf O O O O O O O O O O O Hf O O O Hf O Hf Hf O Hf O O Hf O Hf Hf O O Hf O O Hf O O Hf Hf O Hf O O O Hf O Hf O O Hf Gd Y O O O Gd Y O Gd Gd Y O O O O O O O Y O", "tags": "01001000000011111010000110011010001111010101011010101011001001100001111011121212221222222221112211222112122112121211121212221112211121211112122111111111111111111111", "positions_angstrom": [[1.001, 0.464, 6.113], [1.004, 9.196, 9.755], [0.733, 9.462, 5.486], [10.414, 1.648, 5.771], [9.33, 9.183, 14.16], [9.079, 9.995, 8.45], [3.467, 5.588, 7.325], [7.79, 6.24, 5.125], [2.524, 7.428, 5.5], [0.857, 7.606, 7.438], [3.625, 1.691, 6.576], [9.263, 5.832, 5.707], [8.873, 1.14, 12.132], [4.716, 1.079, 11.883], [7.688, 9.89, 10.452], [7.84, 2.794, 15.073], [1.197, 5.816, 14.249], [1.061, 4.887, 7.674], [1.494, 8.763, 14.058], [0.24, 6.236, 8.067], [2.949, 3.075, 7.063], [9.174, 3.035, 7.804], [0.988, 7.881, 5.835], [10.414, 5.805, 15.191], [3.838, 5.198, 10.696], [4.939, 6.402, 5.176], [7.831, 2.153, 5.747], [10.433, 1.028, 11.592], [10.374, 6.512, 9.637], [4.55, 7.909, 7.257], [4.652, 1.408, 10.268], [6.599, 3.22, 7.804], [0.977, 0.293, 7.718], [2.572, 4.368, 7.937], [7.607, 0.944, 11.024], [0.12, 10.256, 8.971], [9.635, 6.462, 11.126], [7.984, 6.645, 11.131], [10.41, 6.859, 5.115], [6.356, 0.95, 12.077], [3.802, 6.824, 6.292], [7.781, 2.225, 10.004], [9.294, 2.764, 6.181], [7.769, 4.808, 9.486], [5.089, 1.95, 5.909], [6.813, 5.844, 10.303], [3.091, 4.278, 9.494], [7.906, 3.385, 8.781], [0.916, 2.114, 12.213], [3.947, 0.714, 7.81], [3.656, 10.343, 12.187], [9.305, 6.053, 7.332], [10.426, 1.026, 10.008], [6.349, 5.993, 7.287], [3.27, 4.584, 12.094], [5.208, 6.625, 15.372], [7.565, 9.588, 8.78], [6.233, 4.165, 5.35], [10.29, 7.647, 12.104], [6.339, 5.727, 5.68], [6.504, 0.295, 8.555], [4.914, 0.326, 9.036], [0.094, 8.818, 13.207], [2.498, 0.951, 5.665], [7.126, 8.416, 7.761], [6.422, 2.822, 6.217], [9.533, 4.225, 5.455], [8.966, 5.794, 14.444], [5.993, 7.024, 9.55], [3.3, 6.686, 10.552], [4.515, 9.386, 9.58], [5.906, 7.376, 7.992], [1.624, 2.453, 19.843], [7.413, 5.43, 18.75], [6.29, 7.764, 15.195], [8.837, 6.976, 23.456], [5.262, 8.23, 19.762], [1.833, 8.23, 21.872], [2.509, 8.897, 17.432], [1.836, 0.256, 22.067], [3.586, 9.643, 22.356], [5.336, 8.231, 21.874], [0.086, 5.047, 18.232], [0.089, 5.826, 23.88], [3.586, 3.02, 23.827], [8.836, 5.504, 22.07], [0.086, 8.266, 23.829], [5.334, 2.98, 21.871], [7.082, 3.018, 23.826], [7.085, 8.269, 23.832], [3.587, 0.58, 23.88], [4.47, 6.602, 16.845], [3.588, 3.703, 19.845], [6.92, 6.986, 19.815], [3.586, 4.391, 22.356], [0.086, 9.641, 22.358], [5.323, 9.33, 18.008], [7.356, 1.625, 19.319], [0.086, 3.018, 23.825], [7.085, 0.579, 23.885], [1.836, 2.981, 21.871], [7.059, 9.524, 20.182], [2.497, 0.967, 18.987], [3.587, 5.829, 23.883], [8.78, 3.911, 18.206], [8.835, 8.231, 21.874], [5.338, 0.255, 22.066], [7.764, 4.632, 15.492], [7.568, 0.034, 16.189], [5.335, 5.505, 22.067], [3.959, 6.755, 19.515], [7.085, 9.641, 22.36], [0.119, 4.165, 20.186], [1.837, 6.976, 23.454], [5.492, 2.848, 19.584], [10.482, 7.084, 16.192], [6.946, 0.028, 18.082], [8.835, 0.254, 22.071], [3.649, 9.383, 20.231], [5.336, 1.726, 23.454], [9.371, 6.416, 19.117], [8.836, 1.727, 23.456], [5.335, 6.976, 23.456], [7.084, 5.83, 23.88], [10.413, 1.48, 19.926], [3.575, 0.095, 17.668], [7.144, 4.035, 20.296], [0.086, 0.579, 23.881], [1.837, 1.728, 23.454], [1.794, 6.108, 18.206], [0.051, 9.044, 20.161], [8.925, 2.706, 19.846], [7.084, 4.392, 22.356], [5.149, 1.403, 18.23], [0.087, 4.392, 22.355], [1.242, 3.311, 18.075], [10.45, 4.459, 16.157], [3.232, 4.116, 16.427], [8.77, 8.247, 19.769], [1.839, 5.506, 22.064], [3.688, 5.207, 18.098], [3.582, 8.27, 23.826], [8.835, 2.98, 21.872], [1.616, 2.721, 16.142], [2.241, 0.878, 13.702], [8.259, 8.199, 15.903], [5.9, 5.108, 15.027], [7.707, 6.079, 16.913], [0.522, 10.191, 12.345], [1.188, 4.272, 12.553], [1.979, 8.104, 19.501], [0.326, 1.43, 15.233], [2.252, 7.48, 15.674], [4.05, 4.117, 14.129], [2.868, 8.744, 10.694], [2.925, 1.093, 16.031], [9.97, 5.022, 11.7], [3.908, 6.543, 14.401], [2.102, 3.154, 14.265], [5.648, 4.387, 18.274], [8.361, 8.991, 17.988], [4.212, 2.11, 13.036], [8.801, 0.966, 14.643], [5.506, 5.025, 10.895]]}, "structure_after_r2SCAN": {"cell_angstrom": [10.5, 10.5, 29.0], "elements": "Si O O O O O O O O O Si Si O Si O O O O O Si O O Si Si Si O O Si O O O O O Si Si Si Si O O O Si O Si O O Si O Si O O O O O O O Si Si O O Si O Si Si O O Si O O O O O Si Hf Hf O Hf Hf O O O Hf O Hf O O O O O O O O O O O Hf Hf O O O O O O O O O O O Hf O O O Hf O Hf Hf O Hf O O Hf O Hf Hf O O Hf O O Hf O O Hf Hf O Hf O O O Hf O Hf O O Hf Gd Y O O O Gd Y O Gd Gd Y O O O O O O O Y O", "tags": "01001000000011111010000110011010001111010101011010101011001001100001111011121212221222222221112211222112122112121211121212221112211121211112122111111111111111111111", "positions_angstrom": [[1.001, 0.464, 6.113], [1.011, 9.148, 9.727], [0.733, 9.462, 5.486], [10.414, 1.648, 5.771], [9.336, 8.869, 14.125], [9.079, 9.995, 8.45], [3.467, 5.588, 7.325], [7.79, 6.24, 5.125], [2.524, 7.428, 5.5], [0.857, 7.606, 7.438], [3.625, 1.691, 6.576], [9.263, 5.832, 5.707], [8.882, 1.04, 12.137], [4.734, 0.948, 11.865], [7.693, 9.857, 10.444], [7.834, 2.416, 15.044], [1.428, 5.395, 14.294], [1.061, 4.887, 7.674], [1.507, 8.558, 13.96], [0.24, 6.236, 8.067], [2.949, 3.075, 7.063], [9.174, 3.035, 7.804], [0.988, 7.881, 5.835], [10.586, 5.334, 15.181], [3.823, 5.105, 10.712], [4.939, 6.402, 5.176], [7.831, 2.153, 5.747], [10.418, 0.835, 11.576], [10.356, 6.495, 9.622], [4.55, 7.909, 7.257], [4.621, 1.334, 10.271], [6.599, 3.22, 7.804], [0.977, 0.293, 7.718], [2.572, 4.368, 7.937], [7.625, 0.919, 11.008], [0.125, 10.213, 8.948], [9.614, 6.274, 11.075], [7.975, 6.525, 11.196], [10.41, 6.859, 5.115], [6.369, 0.9, 12.049], [3.802, 6.824, 6.292], [7.794, 2.22, 10.015], [9.294, 2.764, 6.181], [7.757, 4.808, 9.466], [5.089, 1.95, 5.909], [6.787, 5.802, 10.312], [3.089, 4.237, 9.483], [7.906, 3.385, 8.781], [0.996, 1.827, 12.188], [3.947, 0.714, 7.81], [3.749, 10.141, 12.138], [9.305, 6.053, 7.332], [10.404, 0.957, 10.001], [6.349, 5.993, 7.287], [3.219, 4.432, 12.066], [5.335, 6.272, 15.425], [7.565, 9.588, 8.78], [6.233, 4.165, 5.35], [10.331, 7.356, 12.111], [6.339, 5.727, 5.68], [6.504, 0.295, 8.555], [4.915, 0.294, 9.014], [0.088, 8.572, 13.143], [2.498, 0.951, 5.665], [7.126, 8.416, 7.761], [6.422, 2.822, 6.217], [9.533, 4.225, 5.455], [9.271, 5.186, 14.229], [6.008, 7.001, 9.554], [3.313, 6.605, 10.608], [4.559, 9.326, 9.51], [5.906, 7.376, 7.992], [1.708, 1.82, 19.8], [7.485, 4.745, 18.586], [6.468, 7.366, 15.272], [8.898, 6.258, 23.398], [5.323, 7.592, 19.697], [1.894, 7.512, 21.813], [2.596, 8.43, 17.436], [1.898, -0.463, 22.008], [3.647, 8.924, 22.297], [5.397, 7.512, 21.815], [0.199, 4.424, 18.29], [0.15, 5.108, 23.821], [3.647, 2.301, 23.768], [8.897, 4.785, 22.012], [0.147, 7.548, 23.77], [5.396, 2.261, 21.812], [7.143, 2.3, 23.768], [7.147, 7.55, 23.773], [3.648, -0.139, 23.822], [4.792, 5.992, 16.949], [3.673, 3.123, 19.843], [6.966, 6.332, 19.598], [3.648, 3.673, 22.297], [0.147, 8.922, 22.3], [5.376, 8.78, 17.99], [7.404, 0.974, 19.388], [0.148, 2.299, 23.766], [7.146, -0.14, 23.826], [1.898, 2.262, 21.812], [7.108, 8.838, 20.151], [2.736, 0.397, 19.051], [3.648, 5.11, 23.824], [8.922, 3.272, 18.209], [8.896, 7.512, 21.815], [5.399, -0.464, 22.008], [7.761, 4.276, 15.127], [7.692, -0.414, 16.258], [5.396, 4.787, 22.009], [3.999, 6.145, 19.502], [7.147, 8.923, 22.302], [0.192, 3.5, 20.186], [1.899, 6.257, 23.395], [5.559, 2.248, 19.551], [10.511, 6.728, 16.021], [7.007, -0.557, 18.115], [8.896, -0.464, 22.013], [3.731, 8.72, 20.222], [5.398, 1.008, 23.396], [9.423, 5.786, 19.033], [8.897, 1.008, 23.397], [5.397, 6.258, 23.398], [7.146, 5.111, 23.822], [10.504, 0.853, 19.762], [3.686, -0.395, 17.609], [7.214, 3.418, 20.224], [0.148, -0.14, 23.822], [1.898, 1.009, 23.395], [1.846, 5.556, 18.191], [0.089, 8.372, 20.135], [8.997, 2.053, 19.797], [7.146, 3.674, 22.297], [5.282, 0.846, 18.146], [0.148, 3.673, 22.296], [1.392, 2.74, 18.078], [10.669, 4.053, 16.212], [3.276, 3.67, 16.392], [8.812, 7.575, 19.718], [1.9, 4.787, 22.005], [3.782, 4.663, 18.079], [3.643, 7.551, 23.767], [8.896, 2.262, 21.813], [1.645, 2.274, 16.112], [2.276, 0.539, 13.655], [8.435, 7.813, 15.896], [5.914, 4.807, 14.769], [7.868, 5.381, 16.743], [0.425, 9.95, 12.289], [1.117, 3.987, 12.476], [2.045, 7.514, 19.453], [0.3, 1.044, 15.242], [2.238, 7.262, 15.568], [3.912, 3.918, 14.139], [2.908, 8.651, 10.596], [2.938, 0.625, 16.026], [9.954, 4.78, 11.487], [3.987, 6.408, 14.537], [2.033, 2.766, 14.26], [5.704, 3.75, 18.233], [8.452, 8.434, 17.986], [4.192, 1.924, 13.037], [8.79, 0.584, 14.663], [5.49, 4.964, 10.893]]}, "run_times": ["melt and quench of 2 cells with the learned potential PET-MAD, 64 runs (164 atoms): 1,919 to 4,267 s each on 4 vCPUs (AMD EPYC, Intel Xeon).", "r²SCAN relaxation in VASP, 128 runs (164 atoms): 941 to 3,904 s each on 16 vCPUs (AMD EPYC, Intel Xeon).", "HSE06 single point in VASP, 4 runs (164 atoms): 1,253 to 2,311 s each on 16 vCPUs (AMD EPYC, Intel Xeon)."]}